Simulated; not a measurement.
{"formula": "BiCuOSe", "space_group": "P4/nmm", "property": "relaxed structure and ground state", "method": {"name": "r²SCAN+rVV10", "program": "dft", "spin_orbit_shift_from": {"band gap": "r²SCAN+rVV10+SOC", "formation energy": "r²SCAN+rVV10+SOC"}, "in_general": "The crystal is relaxed with density functional theory in a plane-wave PAW code, using r²SCAN+rVV10, with spin. That is r²SCAN, a meta-GGA functional, with the nonlocal rVV10 term for dispersion forces. DFT starts from a learned potential's guess (PET-MAD or PET-OMat) where that lies near the starting structure, and from the starting structure too where the guess goes far. A few collinear magnetic orders are tried wherever a moment survives, and the relaxation keeps the starting symmetry unless such an order lowers it. All this is at 0 K, for perfectly ordered crystals, without zero-point energy, spin–orbit coupling or a Hubbard U."}, "values": {"volume_Å3_per_atom": 17.05, "density_g_per_cm3": 8.95, "formation_energy_eV_per_atom": -0.765, "cohesive_energy_eV_per_atom": 3.82, "band_gap_eV": 0.59, "least_direct_gap_eV": 0.7, "formation_energy_with_spin_orbit_eV_per_atom": -0.66, "band_gap_with_spin_orbit_eV": 0.24, "magnetic_order": "none"}, "structure": {"origin_choice": 2, "cell": {"a": 3.902, "c": 8.955}, "sites": [["Bi", "2c", 0.25, 0.25, 0.36], ["Cu", "2a", 0.75, 0.25, 0], ["O", "2b", 0.75, 0.25, 0.5], ["Se", "2c", 0.25, 0.25, 0.8266]], "relaxed_in": "r²SCAN+rVV10", "starting_structure": "a calculated one from the Materials Project", "before_relaxation": {"space_group": "P4/nmm", "origin_choice": 2, "cell": {"a": 3.95, "c": 9.068}, "sites": [["Bi", "2c", 0.25, 0.25, 0.3602], ["Cu", "2a", 0.75, 0.25, 0], ["O", "2b", 0.75, 0.25, 0.5], ["Se", "2c", 0.25, 0.25, 0.8272]]}}, "notes_on_the_results": {"notes": ["Relaxed BiCuOSe: space group P4/nmm, 8 atoms in the primitive cell, 17.05 Å³ per atom, 8.95 g/cm³", "Neighbours: Bi has 4 O at 2.32 Å and 4 Se at 3.23 Å. Cu has 4 Se at 2.49 Å and 4 Cu at 2.76 Å [CuSe₄ tetrahedron, angles 103 to 113°]. O has 4 Bi at 2.32 Å. Se has 4 Cu at 2.49 Å and 4 Bi at 3.23 Å. The shortest Bi–Bi distance is 3.73 Å and Bi–Cu 3.77 Å.", "Formation energy: −0.765 eV per atom, from rhombohedral Bi (space group R-3m), fcc Cu (space group Fm-3m), O₂ molecules and trigonal Se (space group P3_121).", "Magnetism: no moments survive from a start with parallel spins.", "Band gap (r²SCAN+rVV10): 0.59 eV, indirect, from a point near k = (0.19, 0.17, 0.01) to Z. The least direct gap is 0.70 eV, at Z. Here k is in the reciprocal axes of the conventional cell.", "Band gap in r²SCAN+rVV10, with spin–orbit coupling: 0.24 eV, against 0.59 eV without it. With it the least direct gap is 0.27 eV. The gaps alone don't show whether the coupling has inverted the bands.", "In r²SCAN+rVV10 the coupling raises the formation energy by 0.105 eV per atom, to −0.660."]}, "run_times": {"this_calculation": ["r²SCAN+rVV10 single point, 3 runs (8 atoms): from 7 s (100 k-points) to 13 s (512 k-points) on 4 vCPUs (AMD EPYC), summing to 29 s.", "r²SCAN+rVV10 relaxation (8 atoms, 128 k-points, 6 steps): 16 s on 4 vCPUs (AMD EPYC).", "r²SCAN+rVV10 relaxation (8 atoms, 294 k-points, 5 steps): 12 s on 16 vCPUs (AMD EPYC).", "r²SCAN+rVV10 single point with band energies, 3 runs (8 atoms, 192 k-points): from 8 s (bands at 18 k-points) to 12 s (bands at 102 k-points) on 4 vCPUs (AMD EPYC), summing to 28 s.", "r²SCAN+rVV10+SOC single point with band energies, 2 runs (8 atoms, 100 k-points): 6 s (bands at 11 k-points) and 13 s (with a search for the band edges over many further k-points) on 16 vCPUs (AMD EPYC).", "Together these used 13 vCPU-minutes."]}}